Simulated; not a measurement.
{"series": "the reactions of one bond (at Ga58–O185, one of the stack's own Ga–O bonds) in a stack of amorphous SiO₂ on β-Ga₂O₃(-201), by the reagent", "what_changes": "the reagent", "about": "These values are gathered from the members' own records, and the series may have further members that aren't given here. A pair of members is compared in the methods that have both. The methods disagree on it if two put it in opposite orders, each by more than any stated margin, and it's otherwise too close to tell if one is within that margin. Signs are counted likewise. A percentage is null where the mean size is within the margin. Agreement between methods doesn't show that they're right.", "quantities": [{"quantity": "the barrier from the start, in eV", "methods_and_checks": ["Plane-wave PAW DFT, with waves that fade out about a cutoff of 510 eV and end at 561, the one k-point (¼, ¼, ¼) and 0.01 eV of Gaussian smearing. A learned potential proposed each route, and r²SCAN and HSE06 each relaxed its ends and its elastic band, unless a member's note says otherwise. The other hybrids are single points on HSE06's path, and the other functionals on r²SCAN's. Each member has its own lowest route, so the partner atoms can differ, as well as what the series changes. A route has a start and an end. Each is this route's own local minimum, with the reactants or the products side by side, and their lowest form can lie well under it. Against 10 measured activation energies of H₂'s reaction with dangling bonds and of the H's loss, with zero-point terms, HSE06 was 0.35 eV off on average (16% of their size). That missed our marks, but beat predicting no change between like cases. The others' mean misses were: HISS 0.36 eV (17%), r²SCAN 0.39 eV (18%). At the Si and Ge of a channel, its barriers counted from H₂ in the gas were on average 0.33 eV too low (21%), and its energies to free an H atom 0.48 eV too high (18%). Some of the measured barriers count from H₂ dissolved in the oxide, which could move that first error by 0.1 eV (6%) either way. Those are all in Si, SiGe, SiC or SiO₂, and no other material's, passivant's or step's energy was checked. On amorphous SiO₂ on β-Ga₂O₃(-201): In HSE06 the clean stack has filled states on O up to 0.4 eV over the crystal's valence edge, which can take a hole from a defect."], "members": [{"member": "HCl", "note": "The step is Ga–O + HCl → Ga–Cl + H–O. In HSE06 and r²SCAN no part of the molecule ends on the bond's own Ga58.", "HSE06": 1.39, "HISS": 1.48, "RPBE": 1.44}, {"member": "HF", "note": "The step is Ga–O + HF → Ga–F + H–O. In HSE06 and r²SCAN an atom over 5 Å away moves by over 0.4 Å between the ends, so the energies may include a change in the stack itself."}, {"member": "H₂", "note": "The step is Ga–O + H₂ → Ga–H + H–O. In HSE06 and r²SCAN no part of the molecule ends on the bond's own Ga58.", "HSE06": 0.04, "HISS": 0.05, "r²SCAN": 0.05, "r²SCAN+rVV10": 0.05, "RPBE": 0.06}, {"member": "H₂O", "note": "The step is Ga–O + H₂O → Ga–OH + H–O. In HSE06 and r²SCAN the step between the relaxed ends differs from its name, as Si181–O250 also forms. In HSE06 and r²SCAN no part of the molecule ends on the bond's own Ga58.", "HSE06": 0.34, "HISS": 0.21, "r²SCAN": 0.39, "r²SCAN+rVV10": 0.41, "RPBE": 0.73}, {"member": "NH₃", "note": "The step is Ga–O + NH₃ → Ga–NH₂ + H–O. In HSE06 the program warned that an end may lie above its minimum, which would make the barrier from it too low. In HSE06 the path from the end has to climb at least 1.22 eV out of a well past the top, which is more than its barrier. So no rate is given that way. In HSE06 the path passes a well of at least 1.22 eV, so it is more than one step, and only one of its tops was climbed. In HSE06 the path dips at least 1.12 eV under its start on that side of the top, so the barrier from that dip is higher.", "HSE06": 0.69, "HISS": 0.72, "r²SCAN": 0.73, "r²SCAN+rVV10": 0.72, "RPBE": 0.67}]}, {"quantity": "the reverse barrier, in eV", "methods_and_checks": ["Plane-wave PAW DFT, with waves that fade out about a cutoff of 510 eV and end at 561, the one k-point (¼, ¼, ¼) and 0.01 eV of Gaussian smearing. A learned potential proposed each route, and r²SCAN and HSE06 each relaxed its ends and its elastic band, unless a member's note says otherwise. The other hybrids are single points on HSE06's path, and the other functionals on r²SCAN's. Each member has its own lowest route, so the partner atoms can differ, as well as what the series changes. A route has a start and an end. Each is this route's own local minimum, with the reactants or the products side by side, and their lowest form can lie well under it. Against 10 measured activation energies of H₂'s reaction with dangling bonds and of the H's loss, with zero-point terms, HSE06 was 0.35 eV off on average (16% of their size). That missed our marks, but beat predicting no change between like cases. The others' mean misses were: HISS 0.36 eV (17%), r²SCAN 0.39 eV (18%). At the Si and Ge of a channel, its barriers counted from H₂ in the gas were on average 0.33 eV too low (21%), and its energies to free an H atom 0.48 eV too high (18%). Some of the measured barriers count from H₂ dissolved in the oxide, which could move that first error by 0.1 eV (6%) either way. Those are all in Si, SiGe, SiC or SiO₂, and no other material's, passivant's or step's energy was checked. On amorphous SiO₂ on β-Ga₂O₃(-201): In HSE06 the clean stack has filled states on O up to 0.4 eV over the crystal's valence edge, which can take a hole from a defect."], "members": [{"member": "HCl", "note": "The step is Ga–O + HCl → Ga–Cl + H–O. In HSE06 and r²SCAN no part of the molecule ends on the bond's own Ga58.", "HISS": 1.73, "r²SCAN": 1.58, "r²SCAN+rVV10": 1.58, "RPBE": 1.64}, {"member": "HF", "note": "The step is Ga–O + HF → Ga–F + H–O. In HSE06 and r²SCAN an atom over 5 Å away moves by over 0.4 Å between the ends, so the energies may include a change in the stack itself.", "HSE06": 1.08, "HISS": 1.3, "r²SCAN": 0.99, "r²SCAN+rVV10": 0.96, "RPBE": 0.46}, {"member": "H₂", "note": "The step is Ga–O + H₂ → Ga–H + H–O. In HSE06 and r²SCAN no part of the molecule ends on the bond's own Ga58.", "HSE06": 1.05, "r²SCAN": 0.98, "r²SCAN+rVV10": 0.99, "RPBE": 1.0}, {"member": "H₂O", "note": "The step is Ga–O + H₂O → Ga–OH + H–O. In HSE06 and r²SCAN the step between the relaxed ends differs from its name, as Si181–O250 also forms. In HSE06 and r²SCAN no part of the molecule ends on the bond's own Ga58.", "HSE06": 0.81, "HISS": 0.82, "r²SCAN": 0.81, "r²SCAN+rVV10": 0.81, "RPBE": 0.92}, {"member": "NH₃", "note": "The step is Ga–O + NH₃ → Ga–NH₂ + H–O. In HSE06 the program warned that an end may lie above its minimum, which would make the barrier from it too low. In HSE06 the path from the end has to climb at least 1.22 eV out of a well past the top, which is more than its barrier. So no rate is given that way. In HSE06 the path passes a well of at least 1.22 eV, so it is more than one step, and only one of its tops was climbed. In HSE06 the path dips at least 1.12 eV under its start on that side of the top, so the barrier from that dip is higher.", "HSE06": 0.24, "HISS": 0.11, "r²SCAN": 0.34, "r²SCAN+rVV10": 0.37, "RPBE": 0.65}]}, {"quantity": "the reaction energy, in eV", "methods_and_checks": ["Plane-wave PAW DFT, with waves that fade out about a cutoff of 510 eV and end at 561, the one k-point (¼, ¼, ¼) and 0.01 eV of Gaussian smearing. A learned potential proposed each route, and r²SCAN and HSE06 each relaxed its ends and its elastic band, unless a member's note says otherwise. The other hybrids are single points on HSE06's path, and the other functionals on r²SCAN's. Each member has its own lowest route, so the partner atoms can differ, as well as what the series changes. A route has a start and an end. Each is this route's own local minimum, with the reactants or the products side by side, and their lowest form can lie well under it. Against 10 measured activation energies of H₂'s reaction with dangling bonds and of the H's loss, with zero-point terms, HSE06 was 0.35 eV off on average (16% of their size). That missed our marks, but beat predicting no change between like cases. The others' mean misses were: HISS 0.36 eV (17%), r²SCAN 0.39 eV (18%). At the Si and Ge of a channel, its barriers counted from H₂ in the gas were on average 0.33 eV too low (21%), and its energies to free an H atom 0.48 eV too high (18%). Some of the measured barriers count from H₂ dissolved in the oxide, which could move that first error by 0.1 eV (6%) either way. Those are all in Si, SiGe, SiC or SiO₂, and no other material's, passivant's or step's energy was checked. On amorphous SiO₂ on β-Ga₂O₃(-201): In HSE06 the clean stack has filled states on O up to 0.4 eV over the crystal's valence edge, which can take a hole from a defect."], "members": [{"member": "HCl", "note": "The step is Ga–O + HCl → Ga–Cl + H–O. In HSE06 and r²SCAN no part of the molecule ends on the bond's own Ga58.", "HSE06": -0.23, "HISS": -0.24, "r²SCAN": -0.18, "r²SCAN+rVV10": -0.18, "RPBE": -0.2}, {"member": "HF", "note": "The step is Ga–O + HF → Ga–F + H–O. In HSE06 and r²SCAN an atom over 5 Å away moves by over 0.4 Å between the ends, so the energies may include a change in the stack itself.", "HSE06": 0.17, "HISS": 0.09, "r²SCAN": 0.12, "r²SCAN+rVV10": 0.11, "RPBE": 0.42}, {"member": "H₂", "note": "The step is Ga–O + H₂ → Ga–H + H–O. In HSE06 and r²SCAN no part of the molecule ends on the bond's own Ga58.", "HSE06": -1.0, "HISS": -1.09, "r²SCAN": -0.93, "r²SCAN+rVV10": -0.93, "RPBE": -0.93}, {"member": "H₂O", "note": "The step is Ga–O + H₂O → Ga–OH + H–O. In HSE06 and r²SCAN the step between the relaxed ends differs from its name, as Si181–O250 also forms. In HSE06 and r²SCAN no part of the molecule ends on the bond's own Ga58.", "HSE06": -0.48, "HISS": -0.61, "r²SCAN": -0.42, "r²SCAN+rVV10": -0.4, "RPBE": -0.18}, {"member": "NH₃", "note": "The step is Ga–O + NH₃ → Ga–NH₂ + H–O. In HSE06 the program warned that an end may lie above its minimum, which would make the barrier from it too low. In HSE06 the path from the end has to climb at least 1.22 eV out of a well past the top, which is more than its barrier. So no rate is given that way. In HSE06 the path passes a well of at least 1.22 eV, so it is more than one step, and only one of its tops was climbed. In HSE06 the path dips at least 1.12 eV under its start on that side of the top, so the barrier from that dip is higher.", "HSE06": 0.45, "HISS": 0.61, "r²SCAN": 0.39, "r²SCAN+rVV10": 0.35, "RPBE": 0.02}], "agreement": {"margin": 0.05, "all methods": {"on_each_member's_sign": {"agree": 4, "disagree": 0, "too_close_to_tell": 1}, "on_each_pair's_order": {"agree": 8, "disagree": 1, "too_close_to_tell": 1}}, "HISS against HSE06": {"on_each_member's_sign": {"agree": 5, "disagree": 0}, "on_each_pair's_order": {"agree": 10, "disagree": 0}, "mean_difference": -0.03, "mean_absolute_difference_as_percent_of_the_mean_size": 20.2, "mean_absolute_difference_in_changes_between_members_as_percent_of_their_mean_size": 18.6}, "r²SCAN against HSE06": {"on_each_member's_sign": {"agree": 5, "disagree": 0}, "on_each_pair's_order": {"agree": 10, "disagree": 0}, "mean_difference": 0.014, "mean_absolute_difference_as_percent_of_the_mean_size": 12.4, "mean_absolute_difference_in_changes_between_members_as_percent_of_their_mean_size": 10.4}, "r²SCAN+rVV10 against HSE06": {"on_each_member's_sign": {"agree": 5, "disagree": 0}, "on_each_pair's_order": {"agree": 10, "disagree": 0}, "mean_difference": 0.008, "mean_absolute_difference_as_percent_of_the_mean_size": 15.5, "mean_absolute_difference_in_changes_between_members_as_percent_of_their_mean_size": 13.8}, "RPBE against HSE06": {"on_each_member's_sign": {"agree": 4, "disagree": 0, "too_close_to_tell": 1}, "on_each_pair's_order": {"agree": 8, "disagree": 1, "too_close_to_tell": 1}, "mean_difference": 0.044, "mean_absolute_difference_as_percent_of_the_mean_size": 46.4, "mean_absolute_difference_in_changes_between_members_as_percent_of_their_mean_size": 47.3}}}, {"quantity": "the top's height over the separated reactants, with the site neutral, any molecule in the gas and any carrier at the band edge of β-Ga₂O₃, in eV", "methods_and_checks": ["Plane-wave PAW DFT, with waves that fade out about a cutoff of 510 eV and end at 561, the one k-point (¼, ¼, ¼) and 0.01 eV of Gaussian smearing. A learned potential proposed each route, and r²SCAN and HSE06 each relaxed its ends and its elastic band, unless a member's note says otherwise. The other hybrids are single points on HSE06's path, and the other functionals on r²SCAN's. Each member has its own lowest route, so the partner atoms can differ, as well as what the series changes. A route has a start and an end. Each is this route's own local minimum, with the reactants or the products side by side, and their lowest form can lie well under it. Against 10 measured activation energies of H₂'s reaction with dangling bonds and of the H's loss, with zero-point terms, HSE06 was 0.35 eV off on average (16% of their size). That missed our marks, but beat predicting no change between like cases. The others' mean misses were: HISS 0.36 eV (17%), r²SCAN 0.39 eV (18%). At the Si and Ge of a channel, its barriers counted from H₂ in the gas were on average 0.33 eV too low (21%), and its energies to free an H atom 0.48 eV too high (18%). Some of the measured barriers count from H₂ dissolved in the oxide, which could move that first error by 0.1 eV (6%) either way. Those are all in Si, SiGe, SiC or SiO₂, and no other material's, passivant's or step's energy was checked. On amorphous SiO₂ on β-Ga₂O₃(-201): In HSE06 the clean stack has filled states on O up to 0.4 eV over the crystal's valence edge, which can take a hole from a defect."], "members": [{"member": "HCl", "note": "The step is Ga–O + HCl → Ga–Cl + H–O. In HSE06 and r²SCAN no part of the molecule ends on the bond's own Ga58.", "HSE06": 2.08, "HISS": 2.04, "r²SCAN": 1.81, "r²SCAN+rVV10": 1.46, "RPBE": 2.83}, {"member": "HF", "note": "The step is Ga–O + HF → Ga–F + H–O. In HSE06 and r²SCAN an atom over 5 Å away moves by over 0.4 Å between the ends, so the energies may include a change in the stack itself."}, {"member": "H₂", "note": "The step is Ga–O + H₂ → Ga–H + H–O. In HSE06 and r²SCAN no part of the molecule ends on the bond's own Ga58.", "HSE06": 0.75, "HISS": 0.67, "r²SCAN": 0.71, "r²SCAN+rVV10": 0.61}, {"member": "H₂O", "note": "The step is Ga–O + H₂O → Ga–OH + H–O. In HSE06 and r²SCAN the step between the relaxed ends differs from its name, as Si181–O250 also forms. In HSE06 and r²SCAN no part of the molecule ends on the bond's own Ga58.", "HSE06": 0.23, "HISS": 0.02, "r²SCAN": 0.02, "r²SCAN+rVV10": -0.2, "RPBE": 1.18}, {"member": "NH₃", "note": "The step is Ga–O + NH₃ → Ga–NH₂ + H–O. In HSE06 the program warned that an end may lie above its minimum, which would make the barrier from it too low. In HSE06 the path from the end has to climb at least 1.22 eV out of a well past the top, which is more than its barrier. So no rate is given that way. In HSE06 the path passes a well of at least 1.22 eV, so it is more than one step, and only one of its tops was climbed. In HSE06 the path dips at least 1.12 eV under its start on that side of the top, so the barrier from that dip is higher.", "HSE06": 1.13, "HISS": 0.91, "r²SCAN": 1.01, "r²SCAN+rVV10": 0.73, "RPBE": 2.24}]}]}